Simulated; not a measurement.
{"formula": "Mg2ZnAl2", "space_group": "P4/mbm", "property": "electric field gradients and quadrupole couplings", "method": {"name": "r²SCAN", "program": "dft", "known_error": "In our tests on 74 crystals, 83 quadrupole couplings of various elements lay typically 10% from the measured ones, and within 25% four times in five, though small ones can be far off."}, "notes": ["The gradients are for atoms at rest. Vzz is the tensor's principal value of largest size. A coupling is the size of eQVzz/h, for the isotope's tabulated quadrupole moment Q (Stone, IAEA, INDC(NDS)-0833, 2021)."], "caution": "Some of these results are doubtful; see the notes after them.", "structure": {"cell": {"a": 6.58, "c": 4.425}, "sites": [["Mg", "4g", 0.165, 0.665, 0], ["Zn", "2b", 0, 0, 0.5], ["Al", "4h", 0.3604, 0.8604, 0.5]], "relaxed_in": "r²SCAN", "starting_structure": "a calculated one from the Alexandria database"}, "values": {"sites": {"Mg": {"Vzz_1e21_V_per_m2": 0.9, "asymmetry": 0.03, "isotope": "25Mg", "quadrupole_coupling_size_MHz": 4.35, "highest_NQR_line_MHz": 1.31}, "Zn": {"Vzz_1e21_V_per_m2": 6.42, "asymmetry": 0.0, "isotope": "67Zn", "quadrupole_coupling_size_MHz": 19.0, "highest_NQR_line_MHz": 5.69}, "Al": {"Vzz_1e21_V_per_m2": -0.68, "asymmetry": 0.21, "Vzz_axis": "at right angles to c (towards a neighbouring Al)", "isotope": "27Al", "quadrupole_coupling_size_MHz": 2.4, "highest_NQR_line_MHz": 0.715}}}, "ground_state": {"method": "r²SCAN", "program": "dft", "energy_above_hull_meV_per_atom": 99, "magnetic_order": "none"}, "notes_on_the_results": {"notes": ["By Löwdin's projections, Al's p orbital along the axis of Vzz holds 0.93 electrons, and the two across it 1.13 each on average. These counts move charge from anions to cations, so they compare only between sites with like neighbours, and to about 0.03 electron. In our tests an imbalance of under 0.2 electron followed the gradient poorly.", "At Mg and Zn, a coarser mesh of k-points may change the gradient by up to a quarter, or by 0.04 × 10²¹ V/m² where it is small."]}, "run_times": {"this_property": ["r²SCAN single point with electric field gradients (10 atoms, 2,106 k-points): 15 s on 16 vCPUs (Intel Xeon).", "r²SCAN single point with electric field gradients (10 atoms, 980 k-points): 40 s on 4 vCPUs (Intel Xeon).", "r²SCAN single point (10 atoms, 448 k-points): 34 s on 4 vCPUs (Intel Xeon).", "Together these used 8.9 vCPU-minutes."]}}